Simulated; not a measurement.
{"property": "energy of a planar fault", "host": "Rh", "host_structure": "fcc", "fault": "inclusion of four hexagonally stacked layers on (1 1 1)", "series": ["The inclusion of four hexagonally stacked layers on (1 1 1) in fcc crystals", "Planar faults in fcc Rh"], "definition": "The energy is the excess over the perfect crystal, for each unit of the fault's area. The energy is the whole inclusion's, with both its faces.", "method": "r²SCAN, with plane waves and PAW, in a periodic cell of 13 atoms with no vacuum, and one fault in its 29 Å. The stacking defines the structure, so none was searched for. The atoms and the cell relaxed along the normal, keeping the threefold symmetry. The plane waves faded out smoothly about a cutoff of 450 eV, with Gaussian smearing of 0.2 eV, and energies are taken to zero width. It was relaxed on 23×23×2 k-points, and its energy is on 41×41×4. The DFT code's search for lower electronic states ran on each final structure, and included magnetic ones. PBEsol, RPBE and LDA repeated it as single points on r²SCAN's structures, at 360, 360 and 360 eV. The structures were scaled by 0.995 for PBEsol, 1.014 for RPBE and 0.988 for LDA, which brings the pure host to that functional's own volume. There is no spin–orbit coupling, and no vibration or temperature. Neighbours are listed out to 3.28 Å, or to 1.22 times the nearest one's distance if that is more.", "known_errors": "Against measured intrinsic faults in eight fcc metals, three of them from compilations, the median error was 7% (11 mJ/m²) in r²SCAN, 9% in PBEsol and 21% in RPBE. Other stackings weren't checked, nor any hcp metal but Co. Cells half as long again moved 14 faults' energies by 1.2 mJ/m² (0.5%) on average, and at most by 9 (2.5%). A metal's expansion is an estimate, corrected by the finer mesh's stress and a guessed stiffness, and can differ by 0.05 Å from its relaxed structure's.", "fault_energy_mJ_per_m2": {"r2SCAN": 519, "PBEsol": 464, "RPBE": 401, "LDA": 488}, "agreement": "The methods agree on the sign. They span 118, or 25% of their mean size.", "at_the_fault_r2SCAN": {"energy_for_each_cell_of_the_plane_meV": 202.8, "area_of_that_cell_ang2": 6.26, "on_the_coarser_mesh_mJ_per_m2": 521, "expansion_along_the_normal_ang": 0.0, "before_relaxing_mJ_per_m2": 521, "layers_by_cubic_or_hexagonal_stacking": "ccccchhhhcccc", "nearest_inequivalent_atoms": [{"element": "Rh", "height_ang": -5.49, "stacking": "cubic", "neighbours_ang": "12 Rh at 2.687", "bader_charge_e": 0.01}, {"element": "Rh", "height_ang": -3.29, "stacking": "hexagonal", "neighbours_ang": "9 Rh at 2.687, 3 Rh at 2.693", "bader_charge_e": -0.01}, {"element": "Rh", "height_ang": -1.09, "stacking": "hexagonal", "neighbours_ang": "3 Rh at 2.683, 6 Rh at 2.688, 3 Rh at 2.693", "bader_charge_e": 0.0}]}, "perfect_crystal_r2SCAN": {"space_group": "Fm-3m (225)", "unstrained_cell_to_which_the_indices_refer": {"a_ang": 3.801, "b_ang": 3.801, "c_ang": 3.801, "alpha": 90.0, "beta": 90.0, "gamma": 90.0}, "bulk_modulus_at_fixed_shape_and_sites_GPa": 281, "atoms": [{"element": "Rh", "neighbours_ang": "12 Rh at 2.688", "bader_charge_e": 0.0}]}, "structure_r2SCAN": {"space_group": "P-3m1 (164)", "cell_ang": [[2.688, 0.0, 0.0], [1.344, 2.328, 0.0], [0.0, 0.0, 28.524]], "atoms_ang": ["Rh 0.000 0.000 0.002", "Rh 2.688 1.552 2.198", "Rh 1.344 0.776 4.391", "Rh 0.000 0.000 6.588", "Rh 2.688 1.552 8.778", "Rh 1.344 0.776 10.970", "Rh 2.688 1.552 13.170", "Rh 1.344 0.776 15.359", "Rh 2.688 1.552 17.559", "Rh 1.344 0.776 19.751", "Rh 0.000 0.000 21.942", "Rh 2.688 1.552 24.138", "Rh 1.344 0.776 26.332"]}, "run_times": ["r²SCAN relaxation of the perfect crystal, in the DFT code (1 atoms): 13 s on 8 vCPUs (AMD EPYC).", "r²SCAN relaxation of a fault, with single points of it and of the perfect crystal, in the DFT code (13 atoms): 490 s on 16 vCPUs (AMD EPYC).", "PBEsol search for the perfect crystal's volume, in the DFT code (1 atoms): 7 s on 8 vCPUs (AMD EPYC).", "PBEsol single points on r²SCAN's structures, in the DFT code (13 atoms): 101 s on 16 vCPUs (AMD EPYC).", "RPBE search for the perfect crystal's volume, in the DFT code (1 atoms): 8 s on 8 vCPUs (AMD EPYC).", "RPBE single points on r²SCAN's structures, in the DFT code (13 atoms): 125 s on 16 vCPUs (AMD EPYC).", "LDA search for the perfect crystal's volume, in the DFT code (1 atoms): 5 s on 8 vCPUs (AMD EPYC).", "LDA single points on r²SCAN's structures, in the DFT code (13 atoms): 127 s on 16 vCPUs (AMD EPYC)."]}